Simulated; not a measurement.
{"formula": "Tl2UF6", "space_group": "Immm", "property": "orbital make-up of the electronic states", "method": {"name": "r²SCAN+U (U = 1 eV on uranium), with Löwdin's projections of the states", "program": "dft", "known_error": "We haven't tested it with a U on an f shell, and without a U another choice of orbitals often changes a share by 10 to 60% of itself, and typically moves a centre by 0.1 eV, or by 0.3 for an early metal's d and 0.7 for a metal's p."}, "notes": ["The DFT code projects the states on free atoms' orbitals, made orthogonal by Löwdin's method, and our own script averages over energy, so counts and shares are approximate.", "A shell's centre is the mean energy of the middle 80% of its filled states, over all its element's atoms, and its marks are the means around their 10% and 90% points. Its count includes its share of the bonds, so a formally empty shell has one too.", "What a shell has below the lowest energy that is counted, as in the 2s bands of N, O and F, is left out, so its count can be short.", "Energies are from the valence-band top, and states are counted down to −12 eV, or −17 for Tl 6s. A shell may have gaps between its marks, so its centre is a mean and needn't be a level. Weight in a distant band can pull a mark far out, and the centre too.", "The U lowers the filled states of the shell that it acts on and raises the empty ones, so these figures depend on its size.", "In reality the 5f states of U are much changed by spin–orbit coupling and by correlation, which are left out, so their figures are only a rough guide.", "The shares of the highest filled and the lowest empty state are means over any states that are degenerate with them. Those within 0.3 eV can differ, since a flatter band nearby can outweigh that state.", "The rest of the states lies in shells that aren't named, such as most elements' outer s, or in no orbital, as between the atoms. Most metals' empty p shells aren't projected on, so their neighbours' counts and shares take in part of that weight.", "The d shell of U is wide enough to take in part of the neighbours' states, so its weight in the filled states can be too high.", "These states are calculated without spin–orbit coupling, which would split Tl 6p.", "The remaining notes are on the crystal's structure and ground state.", "The ground state's moments on uranium are the spins alone, without the orbital moments that spin–orbit coupling brings. The real moments on uranium, and their order, may be quite different, or they may vanish.", "In our tests on UO₂, CeO₂ and CeF₃, the gap in r²SCAN+U was about 1 to 3 eV too narrow (against the measured gaps in Chen and Kaltsoyannis, J. Phys. Chem. C 126, 11426, 2022; Lukens et al., Chemical Science, 2023; and Itoh et al., Journal of Luminescence, 2009).", "With spin–orbit coupling a gap in r²SCAN+U is usually too narrow, so it needn't be nearer the real one than the gap without.", "r²SCAN+U can choose the wrong magnetic order, or give one to a crystal that really has none."], "caution": "The crystal's structure or ground state is in some doubt; see the notes after the results.", "values": {"filled_shells": {"Tl 6s": {"electrons_per_atom": 1.9, "centre_eV": -3.61, "lower_mark_eV": -6.3, "upper_mark_eV": -2.2}, "Tl 6p": {"electrons_per_atom": 0.4, "centre_eV": -5.05, "lower_mark_eV": -6.1, "upper_mark_eV": -3.5}, "U 6d": {"electrons_per_atom": 1.1, "centre_eV": -5.75, "lower_mark_eV": -6.3, "upper_mark_eV": -4.6}, "U 5f": {"electrons_per_atom": 2.6, "centre_eV": -1.18, "lower_mark_eV": -5.0, "upper_mark_eV": -0.1}, "F 2p": {"electrons_per_atom": 5.5, "centre_eV": -4.72, "lower_mark_eV": -6.0, "upper_mark_eV": -3.6}}, "shares_within_0.3_eV_of_the_valence_band_top_percent": {"U 5f": 91, "F 2p": 7, "Tl 6p": 1, "the rest": 1}, "shares_within_0.3_eV_of_the_conduction_band_bottom_percent": {"U 5f": 92, "F 2p": 6, "Tl 6p": 1, "the rest": 1}, "shares_of_the_highest_filled_state_percent": {"U 5f": 84, "F 2p": 13, "Tl 6s": 2, "the rest": 1}, "shares_of_the_lowest_empty_state_percent": {"U 5f": 96, "F 2p": 3, "Tl 6p": 1}, "other_spins_edge_below_the_valence_band_top_eV": 2.06, "other_spins_edge_above_the_conduction_band_bottom_eV": 0.91, "top_and_bottom_have_opposite_spins": false}, "structure": {"cell": {"a": 4.147, "b": 6.436, "c": 12.829}, "sites": [["Tl", "4i", 0, 0, 0.3336], ["U", "2a", 0, 0, 0], ["F", "4h", 0, 0.309, 0.5], ["F", "8l", 0, 0.2164, 0.1341]], "relaxed_in": "r²SCAN+U (U = 1 eV on uranium)", "starting_structure": "a calculated one, made by putting other elements into a structure from the Materials Project or the Crystallography Open Database and relaxing it with the learned potential PET-OMat"}, "ground_state": {"method": "r²SCAN+U", "program": "dft", "energy_above_hull_meV_per_atom": 6, "magnetic_order": "ferromagnetic", "kind_of_order_is_decided_in_this_method": false}, "notes_on_the_results": {"notes": ["The remaining notes are on the crystal's structure and ground state.", "The magnetic order is undecided, since the lowest states are too close to rank with confidence.", "The electrons with a U may settle in several states, and this is the lowest that a search found in this cell."]}, "run_times": {"this_property": ["r²SCAN+U single point with density of states (9 atoms, 7×7×7 k-mesh, 14×14×14 k-mesh for the density of states, spin-polarised): 43 s on 16 vCPUs (AMD EPYC)."]}}